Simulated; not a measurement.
{"property": "formation energy and charge levels of a defect in a 2D semiconductor or insulator", "host": "monolayer h-BN (honeycomb)", "formula": "BN", "defect": "C on a site of B beside an adatom of H", "symbol": "C_B–H_ad", "series": ["Atoms on a site of B, beside an adatom of H, in monolayer h-BN, with what is put in changing", "Monolayers with C on the site of a cation beside H as an adatom, with the host changing"], "method": "Plane-wave PAW DFT in our DFT code, on a free-standing monolayer that repeats only in its plane, with no symmetry and no vibrations. r²SCAN+rVV10 made 90 rough relaxations in a cell of 50 sites at one k-point, from different sites, remade bonds, random moves and net spins, and from the lowest neutral shapes among 120 relaxations in the learned potential PET-MAD and in another. r²SCAN+rVV10 relaxed the lowest few at each charge in the main cell of 162 sites at Γ, and HSE06, which has no dispersion here, relaxed the lowest few of those, and each charge's shape at the next. r²SCAN+rVV10 also tried HSE06's lowest. rev-vdW-DF2 relaxed only r²SCAN+rVV10's lowest, or failing that HSE06's. Each of these three functionals has its own lattice, which is held. Forces were brought under 0.025 eV/Å. The charges from −2 to +2 were tried. The screened hybrid is a single point on HSE06's structure. It is r²SCAN with a share of exact exchange that follows the sheet's calculated screening, from 18% at short range to 100% at long range. Spin–orbit coupling is only in the values that name it, which are single points with any moment along the normal. Each listed charge's lowest state in the main cell was tested by our DFT code's search for lower electronic states. A charged cell is corrected to a lone defect by our own form of the dielectric-slab correction (after Komsa and others, Phys. Rev. X 4, 031044), with r²SCAN+rVV10's static polarisabilities and the far atoms' potentials.", "lab_check_and_known_error": "This kind missed its lab check for levels, sites and ionisation energies, and passed it for the type of doping. The levels were measured by tunnelling in Mo and W dichalcogenides on substrates, while these sheets are free, and are themselves uncertain by 0.1 to 0.35 eV. With spin–orbit shifts added, HSE06's one-electron levels missed 21 measured depths by 0.30 eV on average (14% of the gap, against a mark of 10%), mostly by being shallower, and ordered 87% of clearly different pairs rightly. Its charge transition levels missed 12 by 0.29 eV (15%), the screened hybrid's by 0.27 (14%), and both ordered only 55% rightly. HSE06 had the measured type of doping in 24 of 26 cases, and the site, shape or spin in 10 of 14, some of them measured on thicker crystals, and two hosts' ionisation energies missed by 3% on average. Before doubtful measurements were set aside those were 25 of 29, 10 of 15 and, for three hosts, 6%. No formation energy was checked against a measurement. In r²SCAN+rVV10, and mostly in Mo and W dichalcogenides, a cell about twice as large moved formation energies and levels by 0.02 eV on average (under 1% of the mean energy or gap), though a shallow carrier's can move by 0.2. In that functional VASP repeated 49 formation energies to 0.02 eV on average (0.7% of their mean size), and 99 levels to under 0.01 eV (0.3% of the gap). In 59 cases from across this kind, a search with three times the starts found an HSE06 state that was over 0.1 eV lower (4% of a typical gap) at 10 of 195 charges, by up to 0.85 eV, though at none in a Mo or W dichalcogenide.", "definitions": "A defect counts as named while its guests stay near their sites and no other atom leaves its own by most of a bond. Other defects of the same atoms, such as swaps, weren't searched in full. Charge transition levels are thermodynamic, between the lowest shapes and spins found at each charge, and include the weakly screened energy of charging a sheet in vacuum. Of the band gaps, only the screened hybrid's and G₀W₀'s have that energy too, so a level just beyond another method's edge (a negative depth) can be inside a free sheet's gap. The screened hybrid's depths can be a few tenths of an eV too large, as its gap is mostly wider than G₀W₀'s and lacks spin–orbit coupling. A substrate or a dielectric would narrow the gap, and make donors and acceptors shallower. A carrier spreads over the cell if its mean weight on the outer half of the atoms is over 60% of that on all. A charge that is only such a carrier isn't counted, and a method that doesn't hold a charge has no value for its levels. A defect that is positive at mid-gap acts as a donor, and one that is negative as an acceptor, while a neutral one may still be a deep trap. There two charges are given where a level lies within 0.1 eV, and a neutral defect's spread carrier counts as given up. The screening length is 2π times the in-plane polarisability. One-electron levels are Kohn–Sham eigenvalues above that method's valence band, aligned by the far atoms with no charge correction. They're among the ten bands on either side of the last filled one, less those that spread over the cell. Without spin or spin–orbit coupling each holds two electrons. HSE06's solid reservoirs have r²SCAN+rVV10's cells, which are scaled to its own minimum unless they hold layers, chains or molecules. In a limit that is rich in one of the host's elements, the monolayer sets the other's, and no further compound is considered. A method in which the monolayer is unstable against its elements has no such limits. Heights count from the bent sheet, and nearest atoms are in Å from the defect's middle, with z along the normal. Moments are Hirshfeld's. A small v is a vacancy.", "notes": ["The bottom of this sheet's conduction band is a weakly bound state near the vacuum level, so depths from it are less sure.", "C_B–H_ad(+1) is counted, in r²SCAN+rVV10 and the runs that start from it, with another shape. There: One C lies on a site of B, with 3 N at 1.35 and 1.37 (×2) Å. One H lies 1.57 Å from the sheet's middle plane, in line with a site of B along the normal, with 1 B at 1.36 Å. The sheet bends by 0.2 Å across the cell. The C and the H are 3.04 Å apart.", "At the charge -2, HSE06 didn't hold a further electron at the defect.", "In the screened hybrid the charge -1 is stable over less than 0.15 eV, which is within the method's error."], "host_values": {"lattice_constants_Å": {"HSE06": [2.495], "r²SCAN+rVV10": [2.499], "rev-vdW-DF2": [2.509]}, "bonds_in_HSE06_Å": {"B–N": [1.44]}, "band_gap_eV": {"HSE06": 5.67, "screened hybrid": 7.72, "r²SCAN+rVV10": 5.21, "rev-vdW-DF2": 4.36, "r²SCAN+rVV10 with spin–orbit coupling": 5.21, "G₀W₀ from r²SCAN, on HSE06's structure": 7.34}, "valence_band_from_the_vacuum_eV": {"HSE06": -6.57, "screened hybrid": -7.85, "r²SCAN+rVV10": -6.04, "rev-vdW-DF2": -5.97, "r²SCAN+rVV10 with spin–orbit coupling": -6.04}, "static_screening_length_in_r²SCAN+rVV10_Å": 8.6, "formation_energy_eV_per_formula_unit": {"HSE06": -2.67, "r²SCAN+rVV10": -2.69, "rev-vdW-DF2": -2.55}}, "formation_energy_when_neutral_eV": {"from graphite, H₂ gas and α-B": {"HSE06": 3.12, "r²SCAN+rVV10": 3.22, "rev-vdW-DF2": 3.09}, "on the two limits": "They are lower bounds, since a guest's own compounds with the host's elements may form first, which can raise them by several eV.", "B-rich, with C from graphite and H from H₂ gas": {"HSE06": 3.12, "r²SCAN+rVV10": 3.22, "rev-vdW-DF2": 3.09}, "N-rich, with C from graphite and H from H₂ gas": {"HSE06": 0.45, "r²SCAN+rVV10": 0.53, "rev-vdW-DF2": 0.54}}, "energy_to_part_it_into_its_two_neutral_defects_eV": {"HSE06": 3.59, "r²SCAN+rVV10": 3.51, "rev-vdW-DF2": 3.59}, "charge_with_the_Fermi_level_at_mid_gap": {"HSE06": "0", "screened hybrid": "0", "r²SCAN+rVV10": "0", "rev-vdW-DF2": "0"}, "charges_stable_within_the_gap": {"HSE06": [0], "screened hybrid": [2, 0, -1]}, "charge_transition_levels": [{"transition": "(+2/+1)", "caution": "Some of these results are doubtful; see the notes after them.", "from_the_vacuum_eV": {"HSE06": -7.0, "screened hybrid": -7.03, "r²SCAN+rVV10": -7.02, "rev-vdW-DF2": -7.19, "r²SCAN+rVV10 with spin–orbit coupling": -7.02}, "above_the_valence_band_eV": {"HSE06": -0.43, "screened hybrid": 0.81, "r²SCAN+rVV10": -0.98, "rev-vdW-DF2": -1.21, "r²SCAN+rVV10 with spin–orbit coupling": -0.98}, "below_the_conduction_band_eV": {"HSE06": 6.1, "screened hybrid": 6.91, "r²SCAN+rVV10": 6.18, "rev-vdW-DF2": 5.58, "r²SCAN+rVV10 with spin–orbit coupling": 6.18}, "notes_on_the_results": {"caution": ["At the charge +1, r²SCAN+rVV10 has another shape or spin than HSE06, and rev-vdW-DF2 starts from that. At the charge +1 the carrier is lower when spread over the cell in r²SCAN+rVV10, where a higher state that holds it is counted. At the charge +2 the same atoms were 1.0 eV lower as another defect, in HSE06, which isn't counted. In HSE06 the charge +1 is never the lowest (negative U)."]}}, {"transition": "(+1/0)", "caution": "Some of these results are doubtful; see the notes after them.", "from_the_vacuum_eV": {"HSE06": -7.15, "screened hybrid": -7.33, "r²SCAN+rVV10": -7.04, "rev-vdW-DF2": -7.08, "r²SCAN+rVV10 with spin–orbit coupling": -7.04}, "above_the_valence_band_eV": {"HSE06": -0.58, "screened hybrid": 0.51, "r²SCAN+rVV10": -1.0, "rev-vdW-DF2": -1.1, "r²SCAN+rVV10 with spin–orbit coupling": -1.0}, "below_the_conduction_band_eV": {"HSE06": 6.25, "screened hybrid": 7.21, "r²SCAN+rVV10": 6.21, "rev-vdW-DF2": 5.47, "r²SCAN+rVV10 with spin–orbit coupling": 6.21}, "notes_on_the_results": {"caution": ["At the charge +1, r²SCAN+rVV10 has another shape or spin than HSE06, and rev-vdW-DF2 starts from that. At the charge +1 the carrier is lower when spread over the cell in r²SCAN+rVV10, where a higher state that holds it is counted. In HSE06 the charge +1 is never the lowest (negative U)."]}}, {"transition": "(0/-1)", "caution": "Some of these results are doubtful; see the notes after them.", "from_the_vacuum_eV": {"HSE06": -0.12, "screened hybrid": -0.16, "r²SCAN+rVV10": -0.28, "rev-vdW-DF2": -0.62, "r²SCAN+rVV10 with spin–orbit coupling": -0.28}, "above_the_valence_band_eV": {"HSE06": 6.45, "screened hybrid": 7.68, "r²SCAN+rVV10": 5.76, "rev-vdW-DF2": 5.36, "r²SCAN+rVV10 with spin–orbit coupling": 5.76}, "below_the_conduction_band_eV": {"HSE06": -0.78, "screened hybrid": 0.04, "r²SCAN+rVV10": -0.56, "rev-vdW-DF2": -0.99, "r²SCAN+rVV10 with spin–orbit coupling": -0.56}, "notes_on_the_results": {"caution": ["In rev-vdW-DF2 electrons reach far into the cell's vacuum, so that state may not be bound. At the charge -1 the carrier is lower when spread over the cell in HSE06, where a higher state that holds it is counted."]}}, {"transition": "(+2/0)", "caution": "Some of these results are doubtful; see the notes after them.", "from_the_vacuum_eV": {"HSE06": -7.07, "screened hybrid": -7.18, "r²SCAN+rVV10": -7.03, "rev-vdW-DF2": -7.13, "r²SCAN+rVV10 with spin–orbit coupling": -7.03}, "above_the_valence_band_eV": {"HSE06": -0.5, "screened hybrid": 0.66, "r²SCAN+rVV10": -0.99, "rev-vdW-DF2": -1.16, "r²SCAN+rVV10 with spin–orbit coupling": -0.99}, "below_the_conduction_band_eV": {"HSE06": 6.17, "screened hybrid": 7.06, "r²SCAN+rVV10": 6.19, "rev-vdW-DF2": 5.52, "r²SCAN+rVV10 with spin–orbit coupling": 6.19}, "notes_on_the_results": {"caution": ["At the charge +2 the same atoms were 1.0 eV lower as another defect, in HSE06, which isn't counted."]}}], "agreement_of_the_methods": "HSE06, r²SCAN+rVV10 and rev-vdW-DF2 agree on the sign of the formation energy from the elements, and span 0.13 eV, or 4% of the largest. HSE06, screened hybrid, r²SCAN+rVV10 and rev-vdW-DF2 agree on its charge at mid-gap. From the vacuum, the 4 functionals' (+2/+1) levels span 0.19 eV, or 3% of HSE06's gap. From the vacuum, the 4 functionals' (+1/0) levels span 0.29 eV, or 5% of HSE06's gap. From the vacuum, the 4 functionals' (0/-1) levels span 0.50 eV, or 9% of HSE06's gap. From the vacuum, the 4 functionals' (+2/0) levels span 0.15 eV, or 3% of HSE06's gap.", "states": [{"charge": 2, "method": "HSE06", "net_spin_μB": 0, "structure": "One C lies 0.05 Å along the normal and 0.09 Å sideways from a site of B, with 3 N at 1.33 (×2) and 1.48 Å. One H lies 1.30 Å from the sheet's middle plane, in line with a site of N along the normal, with 1 N at 1.03 Å. The sheet bends by 0.2 Å across the cell. The C and the H are 1.98 Å apart.", "Bader_charges_e": ["C +1.50", "H +0.46"], "one_electron_levels_in_the_gap_eV": {"HSE06": ["2.14: empty, 37% on C, 37% on N, 20% on B, 5% on H", "3.91: empty, 51% on B, 28% on N, 16% on H, 5% on C", "4.48: empty, 39% on B, 28% on H, 28% on N, 5% on C", "4.58: empty, 69% on B, 26% on N, 5% on H", "4.97: empty, 72% on B, 26% on N", "5.37: empty, 69% on B, 28% on N", "5.47: empty, 70% on B, 27% on N", "5.61: empty, 71% on B, 28% on N"], "r²SCAN+rVV10 with spin–orbit coupling": ["1.32 (×2): empty", "3.23 (×2): empty", "3.85 (×2): empty", "3.93 (×2): empty", "4.23 (×2): empty", "4.64 (×2): empty", "4.73 (×2): empty", "4.86 (×2): empty", "5.01 (×2): empty", "5.10 (×2): empty"]}, "charge_correction_eV": 3.59, "nearest_atoms": ["C 0.65 0.37 0.21", "H -0.65 -0.37 1.51", "N -0.61 -0.35 0.48", "N 0.59 1.70 0.14", "N 1.76 -0.34 0.14", "B -1.98 0.38 0.18", "B -0.67 -1.91 0.18", "B 3.10 0.36 0.07", "B 1.86 2.50 0.06", "B -0.70 2.49 0.11", "B 1.81 -1.85 0.12", "N 3.08 1.77 0.05", "N -3.15 -0.39 0.14", "N -1.91 -2.54 0.14", "N -1.93 1.77 0.10", "N 0.57 -2.56 0.11"]}, {"charge": 1, "method": "HSE06", "net_spin_μB": 1, "structure": "One C lies 0.31 Å along the normal from a site of B, with 1 H at 1.14 Å and 3 N at 1.44 Å. One H lies 1.45 Å along the normal from a site of B, with 1 C at 1.14 Å. The C and the H are 1.14 Å apart.", "largest_moments_μB": ["N 0.16", "N 0.16", "N 0.16", "H 0.12", "C 0.07", "N 0.05", "N 0.05"], "Bader_charges_e": ["C +1.06", "H +0.12"], "one_electron_levels_in_the_gap_eV": {"HSE06": ["5.36: up, empty, 33% on H, 32% on B, 30% on N, 6% on C", "5.64 (×3): up, empty, 73% on B, 25% on N", "0.15: down, empty, 72% on N, 15% on H, 10% on B", "5.45: down, empty, 35% on B, 34% on N, 27% on H", "5.61: down, empty, 77% on B, 23% on N", "5.64 (×2): down, empty, 70% on B, 28% on N"], "r²SCAN+rVV10 with spin–orbit coupling": ["0.74: empty", "3.18: empty", "3.22: empty", "4.88 (×4): empty", "5.13 (×2): empty", "5.16 (×2): empty", "5.20: empty"]}, "charge_correction_eV": 0.89, "nearest_atoms": ["C 0.00 0.00 0.41", "H 0.00 0.00 1.55", "N 0.00 1.41 0.12", "N 1.22 -0.70 0.12", "N -1.22 -0.70 0.12", "B -1.26 2.16 0.08", "B 1.24 -2.17 0.09", "B 2.50 0.01 0.09", "B 1.26 2.16 0.09", "B -2.50 0.01 0.09", "B -1.24 -2.17 0.09", "N 2.49 1.44 0.10", "N -2.49 1.44 0.10", "N 0.00 -2.88 0.10"], "next_states_found": [{"higher_by_eV": {"HSE06": 0.12}, "net_spin_μB": 1, "structure": "One C lies on a site of B, with 3 N at 1.35 and 1.37 (×2) Å. One H lies 1.57 Å from the sheet's middle plane, in line with a site of B along the normal, with 1 B at 1.38 Å. The sheet bends by 0.2 Å across the cell. The C and the H are 3.06 Å apart."}, {"higher_by_eV": {"HSE06": 0.22}, "net_spin_μB": 1, "structure": "One C lies 0.21 Å along the normal from a site of B, with 3 N at 1.40 (×2) and 1.48 Å. One H lies 1.31 Å along the normal and 1.31 Å sideways from a site of B, with 1 N at 1.04 Å. The sheet bends by 0.2 Å across the cell. The C and the H are 2.04 Å apart."}]}, {"charge": 0, "method": "HSE06", "net_spin_μB": 0, "structure": "One C lies 0.45 Å along the normal from a site of B, with 1 H at 1.10 Å and 3 N at 1.47 Å. One H lies 1.55 Å along the normal from a site of B, with 1 C at 1.10 Å. The sheet bends by 0.1 Å across the cell. The C and the H are 1.10 Å apart.", "Bader_charges_e": ["C +1.05", "H -0.00"], "one_electron_levels_in_the_gap_eV": {"HSE06": ["0.09: filled, 77% on N, 10% on B, 10% on H"], "r²SCAN+rVV10 with spin–orbit coupling": ["0.12 (×2): filled"]}, "nearest_atoms": ["C 0.00 0.00 0.59", "H 0.00 0.00 1.69", "N 0.00 1.41 0.17", "N 1.22 -0.70 0.17", "N -1.22 -0.70 0.17", "B -1.24 2.14 0.12", "B 1.23 -2.14 0.12", "B 2.47 0.00 0.12", "B 1.24 2.14 0.12", "B -2.47 0.00 0.12", "B -1.23 -2.14 0.12", "N 2.49 1.44 0.15", "N 0.00 -2.88 0.15", "N -2.49 1.44 0.15"], "next_states_found": [{"higher_by_eV": {"HSE06": 1.04}, "net_spin_μB": 0, "structure": "One C lies on a site of B, with 3 N at 1.32 and 1.38 (×2) Å. One H lies 1.67 Å from the sheet's middle plane, in line with a site of B along the normal, with 1 B at 1.23 Å. The sheet bends by 0.3 Å across the cell. The C and the H are 2.99 Å apart."}]}, {"charge": -1, "method": "HSE06", "net_spin_μB": 1, "structure": "One C lies 0.17 Å along the normal from a site of B, with 3 N at 1.38 and 1.42 (×2) Å. One H lies 1.70 Å from the sheet's middle plane, in line with a site of B along the normal, with 1 B at 1.24 Å. The sheet bends by 0.5 Å across the cell. The C and the H are 2.94 Å apart.", "largest_moments_μB": ["C 0.44", "N 0.08", "N 0.06", "B 0.06", "N 0.06"], "Bader_charges_e": ["C +1.19", "H -0.66"], "one_electron_levels_in_the_gap_eV": {"HSE06": ["0.36: up, filled, 85% on N, 13% on B", "0.55: up, filled, 82% on N, 17% on B", "1.61: up, filled, 54% on N, 29% on H, 16% on B", "4.41: up, filled, 37% on C, 37% on N, 25% on B", "0.46: down, filled, 84% on N, 14% on B", "0.58: down, filled, 82% on N, 17% on B", "1.66: down, filled, 54% on N, 29% on H, 15% on B"], "r²SCAN+rVV10 with spin–orbit coupling": ["0.39: filled", "0.47: filled", "0.59 (×2): filled", "1.58: filled", "1.61: filled", "4.16: filled"]}, "charge_correction_eV": 0.93, "nearest_atoms": ["C 0.60 1.05 -0.42", "H -0.60 -1.05 -2.09", "B -0.62 -1.10 -0.86", "N -0.59 0.37 -0.33", "N 1.82 0.35 -0.23", "N 0.62 2.45 -0.18", "N 0.63 -1.84 -0.37", "N -1.89 -1.84 -0.39", "B -1.83 1.03 -0.21", "B 3.07 1.04 -0.15", "B -0.63 3.18 -0.10", "B 1.85 3.18 -0.12", "B 1.82 -1.12 -0.22", "N -1.88 2.49 -0.10", "N 3.11 2.48 -0.15"]}], "lowest_neutral_shapes_of_the_search": [{"method": "r²SCAN+rVV10, roughly, in the small cell", "above_the_lowest_eV": 0.0, "net_spin_μB": 0, "structure": "One C lies 0.45 Å along the normal from a site of B, with 1 H at 1.10 Å and 3 N at 1.47 Å. One H lies 1.55 Å along the normal from a site of B, with 1 C at 1.10 Å. The C and the H are 1.10 Å apart."}, {"method": "r²SCAN+rVV10, roughly, in the small cell", "above_the_lowest_eV": 0.92, "net_spin_μB": 0, "structure": "One C lies on a site of B, with 3 N at 1.33 and 1.39 (×2) Å. One H lies 1.66 Å from the sheet's middle plane, in line with a site of B along the normal, with 1 B at 1.23 Å. The sheet bends by 0.3 Å across the cell. The C and the H are 2.99 Å apart."}], "run_times": ["r²SCAN+rVV10 single point in our DFT code (50 atoms): 9 s on 4 vCPUs (AMD EPYC).", "r²SCAN+rVV10 rough relaxations of the search, up to eight in turn, in our DFT code, 15 runs (51 atoms): 108 to 3,723 s each on 4 vCPUs (AMD EPYC, Intel Xeon).", "relaxations with a learned potential, and not DFT (51 atoms): 5 s on one shared H100.", "relaxations with the learned potential PET-MAD, and not DFT (51 atoms): 83 s on 16 vCPUs (Intel Xeon).", "r²SCAN+rVV10 single point in our DFT code, 6 runs (162 to 163 atoms): 28 to 175 s each on 16 vCPUs (AMD EPYC, Intel Xeon).", "r²SCAN+rVV10 relaxation in our DFT code, 7 runs (163 atoms): 84 to 1,673 s each on 16 vCPUs (AMD EPYC, Intel Xeon).", "HSE06 single point in our DFT code (162 atoms): 16 s on one H200.", "HSE06 relaxation in our DFT code, 11 runs (163 atoms): 12 to 41 s each on one H200.", "HSE06 relaxation in our DFT code (163 atoms): 1,326 s on 16 vCPUs (AMD EPYC).", "HSE06 search for a lower electronic state in our DFT code, 4 runs (163 atoms): 25 to 29 s each on one H200.", "r²SCAN+rVV10 search for a lower electronic state in our DFT code, 4 runs (163 atoms): 69 to 317 s each on 16 vCPUs (AMD EPYC, Intel Xeon).", "screened hybrid single point in our DFT code (162 atoms): 33 s on one H200.", "screened hybrid single point with a search for a lower electronic state in our DFT code, 4 runs (163 atoms): 33 to 78 s each on one H200.", "rev-vdW-DF2 single point in our DFT code (162 atoms): 27 s on 16 vCPUs (AMD EPYC).", "rev-vdW-DF2 relaxation with a search for a lower electronic state in our DFT code, 4 runs (163 atoms): 133 to 340 s each on 16 vCPUs (AMD EPYC, Intel Xeon).", "r²SCAN+rVV10 spin–orbit single point in our DFT code (162 atoms): 14 s on one H200.", "r²SCAN+rVV10 spin–orbit single point with a search for a lower electronic state in our DFT code, 4 runs (163 atoms): 10 to 28 s each on one H200."]}